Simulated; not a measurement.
{"formula": "BaTe3S6", "space_group": "Cmc2_1", "property": "spin–orbit splittings at the band edges", "method": {"name": "r²SCAN with spin–orbit coupling", "program": "dft", "known_error": "In our tests on 11 semiconductors with no atom heavier than tellurium, r²SCAN's split-off energies were typically 5% under the measured ones (in Carrier and Wei, arXiv:cond-mat/0403409), while its gaps are usually too narrow, and its spin splittings have had only one test against measurement (Sakano et al., arXiv:1205.3005)."}, "notes": ["The bands, and so the gap, were made self-consistent with spin–orbit coupling, with no atom moved.", "Coordinates of k are in the reciprocal axes of the conventional cell.", "The remaining notes are on the crystal's structure and ground state.", "Without spin–orbit coupling, a narrow gap in r²SCAN+rVV10 of a compound of Sb, Te, Hg or Tl can be too wide as well as too narrow.", "With spin–orbit coupling a gap in r²SCAN+rVV10 is usually too narrow, so it needn't be nearer the real one than the gap without."], "values": {"r²SCAN_gap_without_the_coupling_eV": 0.71, "r²SCAN_gap_with_the_coupling_eV": 0.6, "valence_top_at": "near k = (0, 0.46, 0)", "conduction_bottom_at": "near k = (0.42, 0, 0)", "valence_spin_splitting_meV": 34, "conduction_spin_splitting_meV": 160}, "structure": {"cell": {"a": 10.382, "b": 14.896, "c": 7.028}, "sites": [["Ba", "4a", 0, 0.2302, 0], ["Te", "4a", 0, 0.0494, 0.3922], ["Te", "8b", 0.1697, 0.4245, 0.6706], ["S", "4a", 0, 0.3191, 0.5324], ["S", "4a", 0, 0.4393, 0.9511], ["S", "8b", 0.1717, 0.0639, 0.85], ["S", "8b", 0.2163, 0.1906, 0.3269]], "relaxed_in": "r²SCAN+rVV10", "starting_structure": "a calculated one from the Alexandria database"}, "ground_state": {"method": "r²SCAN+rVV10", "program": "dft", "energy_above_hull_meV_per_atom": 67, "magnetic_order": "none"}, "notes_on_the_results": {"notes": ["Without the coupling, neither edge is a threefold level that lies clear of the other bands, so no split-off energy is given.", "Spins at the valence edge: the band's two branches lie 34 meV apart. The edge lies 0.193 Å⁻¹ from Γ, where time reversal makes them meet, and 35 meV higher than the band there. That is more than the splitting, so the edge has been moved by something else, and no linear coefficient describes it. Close to Γ the band's branches part by 2αk, with α of 0.11 eV Å along [1 0 0], under 0.05 along [0 1 0], and next to nothing at right angles to both, which doesn't count as the edge's.", "Spins at the conduction edge: the band's two branches lie 163 meV apart, with their spins along [0 1 0]. The edge is a valley away from the k-points at which time reversal makes them meet, so it has no linear coefficient. Of such points the band comes nearest to the edge at the zone-boundary point k = (0.5, 0.5, 0), 165 meV higher, near which its branches part by 2αk, with α of 1.14 eV Å along [3 2 0], 0.56 along [3 −2 0], and next to nothing at right angles to both."]}, "run_times": {"this_property": ["r²SCAN single point, 2 runs (20 atoms): 19 s (24 k-points) and 29 s (72 k-points) on 4 vCPUs (AMD EPYC).", "r²SCAN single point with band energies, 2 runs (20 atoms, 54 k-points): 19 s (bands at 22 k-points) and 34 s (bands at 61 k-points) on 16 vCPUs (AMD EPYC).", "r²SCAN+SOC single point with band energies (20 atoms, 36 k-points, with a search for the band edges over many further k-points): 1.9 min on 16 vCPUs (AMD EPYC).", "Together these used 47 vCPU-minutes."]}}